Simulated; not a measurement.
{"formula": "FrTiVF6", "space_group": "Imma", "property": "refractive index and optical absorption", "method": {"name": "r²SCAN+U by independent particles, moved to HSE06's gap, without excitons, local fields, phonons or spin–orbit coupling", "program": "dft", "known_error": "We have no test on magnets, and in our tests on 54 other crystals with direct gaps over 1.2 eV, it missed the refractive index measured below the gap by 3% on average."}, "notes": ["HSE06 can hold up moments and open a false gap in a compound that is really a metal, as many with one d electron or a mixed valence are.", "The onsets share the error of HSE06's gap. In our tests on 44 magnetic insulators of 3d metals, HSE06 missed the measured gap, mostly an edge of absorption, by 0.7 eV on average, and was usually too wide.", "Coordinates of k are in the reciprocal axes of the conventional cell.", "The remaining notes are on the crystal's structure and ground state.", "Nearly all the compounds of Fr from which the hull is built are copies of like elements' compounds, so a missing competing phase is likelier than usual.", "In our tests on five chlorides and bromides, the gap in r²SCAN with a U was up to 1.5 eV too narrow. We have tested no fluoride, whose gap may be several eV too narrow.", "r²SCAN+U can choose the wrong magnetic order, or give one to a crystal that really has none."], "caution": "Some of these results are doubtful; see the notes after them.", "values": {"refractive_index_at_long_wavelengths": 1.61, "electronic_permittivity": 2.6, "refractive_index_at_589_nm": 1.84, "refractive_index_at_589_nm_by_polarisation": {"along a": 1.81, "along b": 1.76, "along c": 1.96}, "birefringence_at_long_wavelengths": 0.055, "birefringence_at_589_nm": 0.197, "abbe_number": null, "onset_of_direct_absorption_at_1_per_μm_eV": 1.95, "onset_above_band_gap_eV": 0.25, "onset_of_direct_absorption_at_10_per_μm_eV": 2.23, "direct_absorption_at_589_nm_per_μm": 4.7, "efficiency_of_an_ideal_solar_cell_0.5_μm_thick_by_direct_absorption_percent": 16.3}, "structure": {"cell": {"a": 7.581, "b": 7.526, "c": 10.549}, "sites": [["Fr", "4e", 0, 0.25, 0.6203], ["Ti", "4a", 0, 0, 0], ["V", "4c", 0.25, 0.25, 0.25], ["F", "4e", 0, 0.25, 0.3252], ["F", "4e", 0, 0.25, 0.9311], ["F", "16j", 0.1892, 0.0495, 0.1216]], "relaxed_in": "r²SCAN+U (U = 1.4 eV on Ti and 1 eV on V)", "starting_structure": "a guess, made by putting other elements into another crystal's structure, with its cell estimated from like compounds, by learned potentials and a fit to DFT's volumes"}, "ground_state": {"method": "r²SCAN+U", "program": "dft", "energy_above_hull_meV_per_atom": 0, "magnetic_order": "ferromagnetic"}, "notes_on_the_results": {"notes": ["Every transition is moved up by 1.07 eV, which makes the least direct gap 1.76 eV, as in HSE06. The band gap in HSE06 is 1.70 eV, and without phonons nothing is absorbed between the two.", "The transition across r²SCAN+U's least direct gap, at the zone-boundary point k = (0, 0, 1), is forbidden or nearly so: its Kane energy 2|p|²/m is under 0.01 eV. No transition at that point up to 3.0 eV higher has a mean Kane energy of 1 eV.", "Some polarisation reaches 1 per μm at 1.91 eV, and at 2.10 eV all of them do, a spread of 0.19 eV. By axis, it is first reached at 2.10 eV along a, 1.91 eV along b and 1.98 eV along c.", "Up to 9 eV, the mean ε₂, smoothed by 0.1 eV, has peaks of 1.5 at 2.3 eV, 0.50 at 4.4 eV and 0.24 at 5.3 eV.", "Light of 589 nm lies above the direct gap, so the index there is the real part of a complex one, which we haven't tested and which can change fast with the wavelength. The mean index doesn't rise from 656 nm to 486, where it is 1.79 and 1.26, so it has no Abbe number.", "Sunlight (AM1.5G) offers 22.4 mA/cm² above the band gap of 1.70 eV, of which a film 500 nm thick on a mirror, with no reflection at its front, absorbs 12.7 by direct transitions. With only the radiative loss of a perfect absorber with that gap, a film's efficiency would be 16.3%. That is as uncertain as the absorption near the edge.", "The shift exceeds the gap that it corrects, so the strength of the absorption near the edge is uncertain. Where that absorption is strong, the index is uncertain too, even at long wavelengths. In a magnet one shift for all transitions is crude, and those within an ion's own shell, which colour many such crystals, are missing."]}, "run_times": {"this_property": ["HSE06 single point with band energies (18 atoms, 3×3×3 k-mesh, bands at 5 k-points, spin-polarised): 52 s on 32 vCPUs (Intel Xeon).", "r²SCAN+U single point with independent-particle optics, 2 runs (18 atoms, 192 k-points, spin-polarised): 66 s (1 k-point for the optics, 45 empty bands) and 19 min (82 empty bands, k·p interpolation between the k-points) on 16 vCPUs (Intel Xeon).", "Together these used 5.9 vCPU-hours."]}}